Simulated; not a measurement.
{"formula": "RbPbPS4", "space_group": "Pnma", "property": "Bader charges", "method": {"name": "r²SCAN+rVV10, with Bader's analysis of the density", "program": "our DFT code", "known_error": "In our tests on over 100 crystals, our DFT code's and VASP's mean charges of an element differed by 0.01 e in the median, and by about 0.3 e at most, in perchlorates, where our DFT code's match a calculation with all the electrons."}, "notes": ["A Bader charge is not an oxidation state: in a salt it's usually smaller, and in an alloy it also counts how the atoms share the space.", "Our own script averages the atoms' charges, and gives any maximum of the density on a bond between two like atoms of a non-metal or metalloid to those atoms.", "The values leave out spin–orbit coupling.", "The remaining notes are on the crystal's structure and ground state.", "A measured crystal that otherwise matches it is reported with a distortion to a lower symmetry, which the calculated one lacks.", "The gap in r²SCAN+rVV10 is typically 20 to 30% too narrow, by our tests.", "With spin–orbit coupling a gap in r²SCAN+rVV10 is usually too narrow, so it needn't be nearer the real one than the gap without."], "values": {"mean_charges_e": {"Rb": 0.85, "Pb": 1.16, "P": 1.61, "S": -0.9}, "mean_basin_volumes_Å3": {"Rb": 28.6, "Pb": 23.5, "P": 9.8, "S": 30.7}}, "structure": {"cell": {"a": 17.125, "b": 6.675, "c": 6.47}, "sites": [["Rb", "4c", 0.2092, 0.25, 0.0036], ["Pb", "4c", 0.4799, 0.25, 0.7859], ["P", "4c", 0.4038, 0.25, 0.2797], ["S", "4c", 0.0211, 0.25, 0.1503], ["S", "4c", 0.3358, 0.25, 0.5377], ["S", "8d", 0.1195, 0.5037, 0.6021]], "relaxed_in": "r²SCAN+rVV10", "starting_structure": "a calculated one from the Materials Project"}, "ground_state": {"method": "r²SCAN+rVV10", "program": "our DFT code", "energy_above_hull_meV_per_atom": 0, "magnetic_order": "none"}, "run_times": {"this_property": ["Our DFT code, r²SCAN+rVV10 single point with Bader charges (28 atoms, 60 k-points): 22 s on 16 vCPUs (AMD EPYC)."]}}